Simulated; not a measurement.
{"formula": "TiPdAs", "space_group": "P-62m", "property": "Bader charges", "method": {"name": "r²SCAN, with Bader's analysis of the density", "program": "our DFT code", "known_error": "In our tests on over 100 crystals, our DFT code's and VASP's mean charges of an element differed by 0.01 e in the median, and by about 0.3 e at most, in perchlorates, where our DFT code's match a calculation with all the electrons."}, "notes": ["Sites are numbered by element in the order of the structure's list, and are given only where an element's atoms differ by 0.05 e or more.", "A Bader charge is not an oxidation state: in a salt it's usually smaller, and in an alloy it also counts how the atoms share the space.", "Our own script averages the atoms' charges, and gives any maximum of the density on a bond between two like atoms of a non-metal or metalloid to those atoms.", "Electrons between the atoms, as in an electride, count as an atom's unless the density has a maximum there.", "The remaining notes are on the crystal's structure and ground state.", "r²SCAN can give a metal moments that are too large, or that the real one lacks, and can choose the wrong order."], "caution": "The crystal's structure or ground state is in some doubt; see the notes after the results.", "values": {"mean_charges_e": {"Ti": 1.41, "Pd": -0.54, "As": -0.87}, "charges_of_unlike_sites_e": {"As1": -0.6, "As2": -1.0}, "mean_basin_volumes_Å3": {"Ti": 11.1, "Pd": 17.4, "As": 18.9}}, "structure": {"cell": {"a": 6.536, "c": 3.847}, "sites": [["Ti", "3f", 0.4109, 0, 0], ["Pd", "3g", 0.7404, 0, 0.5], ["As", "1a", 0, 0, 0], ["As", "2d", "1/3", "2/3", 0.5]], "relaxed_in": "r²SCAN", "starting_structure": "a calculated one from the Materials Project"}, "ground_state": {"method": "r²SCAN", "program": "our DFT code", "energy_above_hull_meV_per_atom": 36, "magnetic_order": "antiferromagnetic"}, "notes_on_the_results": {"notes": ["The remaining notes are on the crystal's structure and ground state.", "The ground state's bands, in r²SCAN, touch or overlap only slightly, and that functional can close a real gap."]}, "run_times": {"this_property": ["Our DFT code, r²SCAN single point with Bader charges (18 atoms, 448 k-points, spin-polarised): 47 s on 16 vCPUs (AMD EPYC)."]}}